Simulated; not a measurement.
{"formula": "RbLiB2Br8", "space_group": "R-3", "property": "refractive index and optical absorption", "method": {"name": "r²SCAN+rVV10 by independent particles, moved to HSE06's gap, without excitons, local fields, phonons or spin–orbit coupling", "program": "dft", "known_error": "In our tests on 54 crystals with direct gaps over 1.2 eV, it missed the refractive index measured below the gap by 3% on average, while Abbe numbers were about a quarter too high, and absorption near the edge was often only half the measured."}, "notes": ["The onsets rest on HSE06's gap, which is too narrow in such halides, and leave out excitons, which lower a real edge and so take back part of that error. In our tests on five, that gap lay from 1.5 eV under the measured edge of absorption to 0.3 above it.", "Coordinates of k are in the reciprocal axes of the conventional cell.", "The remaining notes are on the crystal's structure and ground state.", "The gap of a halide in r²SCAN+rVV10 is typically 25 to 35% too narrow, by our tests."], "values": {"refractive_index_at_long_wavelengths": 1.83, "electronic_permittivity": 3.35, "refractive_index_at_589_nm": 1.86, "refractive_index_at_589_nm_by_polarisation": {"across c": 1.87, "along c": 1.86}, "birefringence_at_long_wavelengths": 0.009, "birefringence_at_589_nm": 0.01, "abbe_number": 39, "onset_of_direct_absorption_at_1_per_μm_eV": 6.02, "onset_above_band_gap_eV": 0.04, "onset_of_direct_absorption_at_10_per_μm_eV": 6.38, "direct_absorption_at_589_nm_per_μm": 0, "efficiency_of_an_ideal_solar_cell_0.5_μm_thick_by_direct_absorption_percent": 0.0}, "structure": {"cell": {"a": 6.324, "c": 27.557}, "sites": [["Rb", "3a", 0, 0, 0], ["Li", "3b", 0, 0, 0.5], ["B", "6c", 0, 0, 0.2499], ["Br", "6c", 0, 0, 0.323], ["Br", "18f", 0.0057, 0.3073, 0.7736]], "relaxed_in": "r²SCAN+rVV10", "starting_structure": "a calculated one from the Alexandria database"}, "ground_state": {"method": "r²SCAN+rVV10", "program": "dft", "energy_above_hull_meV_per_atom": 10, "magnetic_order": "none"}, "notes_on_the_results": {"notes": ["Every transition is moved up by 0.85 eV, which makes the least direct gap 5.99 eV, as in HSE06. That is also its band gap, to within 0.02 eV.", "The transition across r²SCAN+rVV10's least direct gap, at a point near k = (0.28, 0.38, 0.66), is weak: its Kane energy 2|p|²/m is 0.12 eV, as a mean over polarisations (0.04 across c and 0.28 along c). The first transition at that point whose mean Kane energy is 1 eV or more lies 1.03 eV higher.", "The polarisations' onsets lie close together: their spread, from where one reaches 1 per μm to where all do, is 0.06 eV.", "Up to 13 eV, the mean ε₂, smoothed by 0.1 eV, has peaks of 4.8 at 8.4 eV and 6.3 at 9.7 eV.", "Spin–orbit coupling, which is left out, narrows the band gap by 0.14 eV, but hardly changes the least direct one."]}, "run_times": {"this_property": ["HSE06 single point with band energies (12 atoms, 25 k-points, bands at 7 k-points): 19 s on 16 vCPUs (Intel Xeon).", "r²SCAN+rVV10 single point with independent-particle optics (12 atoms, 49 k-points, 95 bands, k·p interpolation between the k-points): 44 s on 4 vCPUs (Intel Xeon).", "r²SCAN+rVV10 single point with independent-particle optics (12 atoms, 49 k-points, 1 k-point for the optics, 33 empty bands): 41 s on 4 vCPUs (Intel Xeon).", "Together these used 11 vCPU-minutes."]}}